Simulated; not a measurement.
{"formula": "SrCaTi2N4", "space_group": "P4mm", "property": "second-order optical susceptibility", "method": {"name": "r²SCAN perturbation theory to third order, for the electrons at low frequency with the ions held", "program": "The DFT code, with our own scripts for the figures over directions", "known_error": "In our tests on CdTe, ZnGeP₂, GaAs and ZnO, whose gaps in r²SCAN are under 1.5 eV, the largest entries were 1.2, 1.2, 1.35 and 3.2 times those measured with infrared light (ZnO's by Zu et al., arXiv:2304.14532), and a smaller entry was far rougher."}, "notes": ["The response has local fields but no excitons, and keeps r²SCAN's own gap, which is about 1.2 eV on its k-mesh, though a mesh can miss the band edges.", "d is half of χ⁽²⁾, in Voigt's notation with x, y and z along a, b and c. Symmetry, and Kleinman's at low frequency, gives the entries that aren't listed, and all change sign in the inverted crystal.", "A powder's d is Kurtz and Perry's root mean square over orientations, which ignores phase matching. The largest d is a size, without its sign.", "The remaining notes are on the crystal's structure and ground state.", "The gap in r²SCAN is typically 20 to 30% too narrow, by our tests."], "values": {"powder_d_pm_per_V": 4.12, "largest_d_with_pump_and_harmonic_polarised_alike_pm_per_V": 4.87, "light_polarised_for_that_d": "at θ = 53° from z, at any φ", "d_pm_per_V": {"d31": 4.08, "d33": 0.81}, "refractive_indices_for_light_polarised": {"across c": 2.763, "along c": 2.61}, "miller_ratio_pm_per_V": 0.016}, "structure": {"cell": {"a": 3.834, "c": 7.605}, "sites": [["Sr", "1a", 0, 0, 0], ["Ca", "1b", 0.5, 0.5, 0.3117], ["Ti", "1a", 0, 0, 0.5708], ["Ti", "1b", 0.5, 0.5, 0.7496], ["N", "1a", 0, 0, 0.3311], ["N", "1b", 0.5, 0.5, 0.9914], ["N", "2c", 0.5, 0, 0.6618]], "relaxed_in": "r²SCAN", "starting_structure": "a calculated one from the Open Quantum Materials Database"}, "ground_state": {"method": "r²SCAN", "program": "dft", "energy_above_hull_meV_per_atom": 10, "magnetic_order": "none"}, "notes_on_the_results": {"notes": ["Miller's ratio is the powder's d over the cube of the mean linear susceptibility. The run bounds its own numerical error at 0.01 pm/V in an entry of d."]}, "run_times": {"this_property": ["r²SCAN DFPT Raman tensors and χ⁽²⁾ with their ground state (8 atoms, 108 k-points, 726-point k-mesh for the density and further k-points of its own for the field's response): 3.7 min on 16 vCPUs (Intel Xeon)."]}}